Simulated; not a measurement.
{"formula": "FeNi4Pt4", "space_group": "I4/mmm", "property": "relaxed structure and formation energy", "method": {"name": "r²SCAN", "program": "our DFT code", "known_error": "On magnetic metals in our tests, it missed measured formation enthalpies by 0.08 eV per atom and volumes by 2% on average. Its competing phases and elements may have used any of our builds. Put on one zero, their energies agreed within 0.13 meV per atom in nine of ten, but about one magnetic run in fifty ended in another state."}, "notes": ["A learned potential took the relaxation's first steps, and DFT finished it. No distortion of lower symmetry was looked for, except any that an order of spins or orbitals brings, so the crystal may be unstable against one.", "The values with spin–orbit coupling rest on a further run, with no atom moved and the spins started along c. All the others leave it out. In our tests on six compounds, our DFT code and VASP differed by 0.01 eV per atom on average in the coupling's effect on the formation energy.", "The hull is built from a list of measured and predicted phases of these elements, in the same method. Most of those were relaxed by a learned potential and then loosely by DFT, which in a few left the potential's cell as it was.", "In our tests the cohesive energies of 22 transition metals missed by 0.4 eV per atom on average, and a compound carries its elements' errors in proportion.", "The states at the Fermi level are averaged over about 0.1 eV.", "The formation energy is relative to ferromagnetic bcc Fe, ferromagnetic fcc Ni and fcc Pt.", "Our list of phases has no other structure of this formula, so none was compared.", "r²SCAN puts the magnetic metals Cr, Fe and Co too low in energy beside many of their compounds, so one that has been made can seem unstable, most of all where that element is among its competing phases. In our tests, the formation energies of CoSb, Co₂P, Zr₂Co, HfCo₂, FeGe, FeSi and Cr₃Si lay about 0.1 to 0.2 eV per atom above measured ones, but those of Pt's alloys with Cr or Fe (CrPt₃, FePt, FePt₃ and Fe₃Pt) lay about as far below.", "r²SCAN can give a metal moments that are too large, or that the real one lacks, and can choose the wrong order."], "values": {"formation_energy_eV_per_atom": -0.201, "energy_above_hull_meV_per_atom": 0, "cohesive_energy_eV_per_atom": 5.31, "band_gap_eV": 0.0, "states_at_fermi_level_per_eV_per_atom": 0.56, "unenhanced_sommerfeld_coefficient_mJ_per_K2_per_mol_of_atoms": 1.31, "density_g_per_cm3": 15.22, "volume_Å3_per_atom": 12.98, "magnetic_order": "ferromagnetic", "kind_of_order_is_decided_in_this_method": true, "net_moment_μB_per_formula_unit": 8.1, "formation_energy_with_spin_orbit_eV_per_atom": -0.189, "band_gap_with_spin_orbit_eV": 0.0, "states_at_fermi_level_with_spin_orbit_per_eV_per_atom": 0.59, "dimensions_of_bonding": 3, "is_polar": false, "nearest_neighbours_Å": {"Fe–Pt": 2.52, "Ni–Ni": 2.53}, "neighbours": {"Fe": "4 Pt at 2.52 Å and 8 Ni at 2.60 Å [cuboctahedron]", "Ni": "4 Ni (2 at 2.53 and 2 at 2.73 Å), 6 Pt (4 at 2.59 and 2 at 2.67 Å) and 2 Fe at 2.60 Å [cuboctahedron]", "Pt": "1 Fe at 2.52 Å, 6 Ni (4 at 2.59 and 2 at 2.67 Å) and 5 Pt (4 at 2.75 and 1 at 2.84 Å) [cuboctahedron]"}, "shortest_distances_of_other_pairs_Å": {"Fe–Fe": 3.77}, "lowest_mixture_of_other_formulas": [{"formula": "FeNi5Pt6", "space_group": "Cmmm", "share_of_atoms": 0.5, "formation_energy_eV_per_atom": -0.191, "structure_is_from": "OQMD"}, {"formula": "FeNiPt2", "space_group": "P4/mmm", "share_of_atoms": 0.278, "formation_energy_eV_per_atom": -0.305, "structure_is_from": "the Materials Project"}, {"formula": "Ni3Pt", "space_group": "Pm-3m", "share_of_atoms": 0.222, "formation_energy_eV_per_atom": -0.09, "structure_is_from": "the Materials Project"}], "energy_above_that_mixture_meV_per_atom": -1}, "structure": {"cell": {"a": 7.868, "c": 3.775}, "sites": [["Fe", "2a", 0, 0, 0], ["Ni", "8h", 0.3389, 0.3389, 0], ["Pt", "8i", 0.3198, 0, 0]], "relaxed_in": "r²SCAN", "before_relaxation": {"source": "a calculated one from the Alexandria database", "space_group": "I4/mmm", "cell": {"a": 7.951, "c": 3.782}, "sites": [["Fe", "2a", 0, 0, 0], ["Ni", "8h", 0.3387, 0.3387, 0], ["Pt", "8i", 0.3201, 0, 0]]}}, "notes_on_the_results": {"notes": ["The relaxed crystal is itself among the listed phases, one from Alexandria."]}, "run_times": {"relaxation_and_ground_state": ["The learned potential PET-OMat, first guess at the structure, which DFT may not use (9 atoms): 8 s on 4 vCPUs (AMD EPYC).", "Our DFT code, r²SCAN single point, 5 runs (9 atoms): from 11 s (81 k-points, spin-polarised) to 20 s (384 k-points, spin-polarised, light settings) on 4 vCPUs (AMD EPYC), summing to 78 s.", "Our DFT code, r²SCAN single point, 6 runs (spin-polarised): from 10 s to 36 s (both of those: 18 atoms, 192 k-points, light settings) on 16 vCPUs (AMD EPYC), summing to 2.3 min.", "Our DFT code, r²SCAN relaxation, 3 runs (spin-polarised, 5 steps): from 13 s (9 atoms, 320 k-points) to 20 s (18 atoms, 180 k-points) on 16 vCPUs (AMD EPYC), summing to 49 s.", "Our DFT code, r²SCAN single point with band energies (9 atoms, 1,029 k-points, bands at 229 k-points, spin-polarised): 26 s on 16 vCPUs (AMD EPYC).", "Our DFT code, r²SCAN single point with density of states (9 atoms, 192 k-points, 1,536-point k-mesh for the density of states, spin-polarised): 12 s on 16 vCPUs (AMD EPYC).", "Our DFT code, r²SCAN+SOC single point with density of states (9 atoms, 192 k-points, 1,536-point k-mesh for the density of states): 34 s on 16 vCPUs (AMD EPYC).", "Together these used 75 vCPU-minutes."]}}